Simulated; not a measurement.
{"formula": "SrPbBi2TiNb2O12", "space_group": "I4mm", "property": "Bader charges", "method": {"name": "r²SCAN, with Bader's analysis of the density", "program": "our DFT code", "known_error": "In our tests on over 100 crystals, our DFT code's and VASP's mean charges of an element differed by 0.01 e in the median, and by about 0.3 e at most, in perchlorates, where our DFT code's match a calculation with all the electrons."}, "notes": ["Sites are numbered by element in the order of the structure's list, and are given only where an element's atoms differ by 0.05 e or more.", "A Bader charge is not an oxidation state: in a salt it's usually smaller, and in an alloy it also counts how the atoms share the space.", "Our own script averages the atoms' charges, and gives any maximum of the density on a bond between two like atoms of a non-metal or metalloid to those atoms.", "The values leave out spin–orbit coupling.", "The remaining notes are on the crystal's structure and ground state.", "The gap in r²SCAN is typically 20 to 30% too narrow, by our tests."], "structure": {"cell": {"a": 3.912, "c": 32.517}, "sites": [["Sr", "2a", 0, 0, -0.0001], ["Pb", "2a", 0, 0, 0.1178], ["Bi", "2a", 0, 0, 0.2715], ["Bi", "2a", 0, 0, 0.8464], ["Ti", "2a", 0, 0, 0.559], ["Nb", "2a", 0, 0, 0.433], ["Nb", "2a", 0, 0, 0.687], ["O", "2a", 0, 0, 0.3758], ["O", "2a", 0, 0, 0.4993], ["O", "2a", 0, 0, 0.6199], ["O", "2a", 0, 0, 0.7446], ["O", "4b", 0, 0.5, 0.0585], ["O", "4b", 0, 0.5, 0.1812], ["O", "4b", 0, 0.5, 0.3094], ["O", "4b", 0, 0.5, 0.4404]], "relaxed_in": "r²SCAN", "starting_structure": "a calculated one from the Materials Project"}, "values": {"mean_charges_e": {"Sr": 1.64, "Pb": 1.46, "Bi": 1.99, "Ti": 2.34, "Nb": 2.88, "O": -1.26}, "charges_of_unlike_sites_e": {"O1": -1.21, "O2": -1.34, "O3": -1.3, "O4": -1.21, "O5": -1.3, "O6": -1.26, "O7": -1.21, "O8": -1.28}, "mean_basin_volumes_Å3": {"Sr": 15.4, "Pb": 18.6, "Bi": 18.9, "Ti": 6.7, "Nb": 8.8, "O": 12.7}}, "ground_state": {"method": "r²SCAN", "program": "our DFT code", "energy_above_hull_meV_per_atom": 25, "magnetic_order": "none"}, "run_times": {"this_property": ["Our DFT code, r²SCAN single point with Bader charges (19 atoms, 200 k-points): 31 s on 4 vCPUs (Intel Xeon)."]}}